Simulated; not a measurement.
{"film": "amorphous SiBCN with 8% H", "guest": "Pt", "charge": "0", "method": "Plane-wave PAW DFT in our DFT code, at Γ, in fixed periodic cells with one added atom of the guest. Many starts were proposed by a learned potential, and r²SCAN found every structure here, with a cutoff of 330 eV, coarse grids and a held total spin. Energies are single points at those structures, with a free spin and the program's search for lower electronic states, in r²SCAN, r²SCAN+rVV10 and PBEsol at 570 eV, and in HSE06 and DD-PBE0 at 510 eV. (The cutoffs are smooth, and the program's warnings quote their upper ends, 10% higher.) Another method may prefer another site, spin or path than r²SCAN's. DD-PBE0 is PBE0 with 1/ε∞ of exact exchange, here 0.27. A full shell with a wide gap was tested for a magnetic state only in r²SCAN. There is no spin–orbit coupling, and no thermal or zero-point term. A cell's highest filled and lowest empty Kohn–Sham levels are given where they lie at the guest, shifted for its images, which can put them outside the gap.", "cells": "The film is modelled by 5 periodic cells, with no surface, which were chosen from 12 for a low energy and a wide gap. Each was built from chosen groups, with no dangling bond, by Wooten, Winer and Weaire's bond switching on our own rough springs, at a chosen 2.3 g/cm³, so its chemistry is assumed, and a deposited film has more defects. The learned potential PET-MAD-S 1.6 then relaxed each, with or without a brief anneal, and kept whichever of 20 or more local disturbances lowered it, and r²SCAN+rVV10 relaxed it to zero stress. This record uses 3 of them. Once relaxed, the first has a threefold Si, a twofold B and two threefold C, and the second a twofold N.", "check_against_measurements": "This film and charge haven't been checked. In the method's main check, which it missed, singly charged ions' barriers in SiO₂ and As₂Se₃ were about a quarter too low. Six looser comparisons were from 56% too low to 31% too high, and four disputed or doubtful measurements were missed by factors of 2 to 9.", "known_errors": "Cells' barriers scatter by a median 21% of their mean. A missed chain leaves a barrier too high, and a missed site too low. Searched twice as hard from another seed, 11 barriers under 2.8 eV moved by a mean of 7% (37% at worst). Higher ones are usually too high: 11 moved by a mean of 12% (39% at worst), mostly downwards. The RPA, at r²SCAN's structures, differed from 113 full shells' barriers by a mean of 4%, and VASP's r²SCAN from 14 barriers by 1%. In cells four times as large, 9 barriers at charge +1 moved by a mean of 1.4%, and 3 other saddles weren't found again. Real films have rarer and deeper traps, and other defects, than a few small cells do.", "film_alone": {"atoms_in_a_cell": {"Si": 28, "B": 24, "N": 54, "C": 8, "H": 10}, "density_g_per_cm3": 2.4, "r²SCAN_permittivity_at_Γ_as_a_median_of_three_cells": {"static": 6.78, "optical": 3.76}, "gap_at_Γ_eV": {"r²SCAN": 2.57, "r²SCAN+rVV10": 2.55, "PBEsol": 2.1, "HSE06": 3.32, "DD-PBE0": 4.23}, "flaws_summed_over_these_cells": {"Si with 3 bonds": 1, "Si with 5 bonds": 1, "B with 2 bonds": 1, "N with 4 bonds": 4, "C with 3 bonds": 2, "N with 2 bonds": 1, "B with 4 bonds": 2}}, "definitions": "A cell's barrier is the highest top on the lowest chain of hops found that takes the guest from its lowest site to a site at least 10 Å away, and counts from the lowest site. The search, in r²SCAN, pulled the guest from the low sites in many directions, ran elastic bands between some of them, converged the saddles that mattered, and relaxed to both sides of each. The other methods were run only at the first site and r²SCAN's one or two highest tops, so they can miss their own highest. It's that atom's own barrier, with no field and no other defect. The charge is the whole cell's, and the barrier has no correction for its images. The film's strain energy is that of its atoms as they stand, with the guest taken away, over the untouched film. Its lasting change compares the last site with the first, each emptied and relaxed. Two of the film's atoms count as bonded up to 0.33 Å over their covalent radii's sum, unless both are Si, Ge, B or P and they share two or more N, O or C neighbours. A bond is listed as broken or made only if their distance also changes by over 0.5 Å, and a metal's contacts with metals, Si or Ge aren't listed.", "this_charge's_mean_energy_over_the_stablest_at_mid-gap_eV": {"r²SCAN": 0.0, "HSE06": 0.0}, "mean_barrier_eV": {"r²SCAN": 3.07, "r²SCAN+rVV10": 3.09, "PBEsol": 3.22, "HSE06": 3.11, "DD-PBE0": 3.11}, "methods_spread_percent_of_r²SCAN's": 5, "methods_agree_on_the_cells'_order": true, "rates": {"about": "log₁₀ of the rate a second of such a move, from each method's mean barrier, with an assumed prefactor of 10¹³ a second, no field, and the film and the charge unchanged. An error of 0.2 eV is 1.5 powers of ten at 400 °C.", "100 °C": {"r²SCAN": -28.5, "r²SCAN+rVV10": -28.7, "PBEsol": -30.5, "HSE06": -29.0, "DD-PBE0": -29.0, "r²SCAN's_slowest_and_fastest_cells": [-45.0, -19.2]}, "400 °C": {"r²SCAN": -10.0, "r²SCAN+rVV10": -10.1, "PBEsol": -11.1, "HSE06": -10.3, "DD-PBE0": -10.3, "r²SCAN's_slowest_and_fastest_cells": [-19.2, -4.9]}}, "by_cell": {"cell 1": {"search": "6 paths that a learned potential proposed, 938 pulls (346 of them drawing together atoms of the film that had lost a bond) and 19 bands met 255 sites and 57 converged saddles, in 36,598 force calls, of which the last 14,419 gained little or nothing.", "barrier_eV": {"r²SCAN": 4.3, "r²SCAN+rVV10": 4.28, "PBEsol": 4.38, "HSE06": 4.43, "DD-PBE0": 4.43}, "r²SCAN": {"lowest_site": {"film's_bonds_changed": {"broken": {"Si–N": 1, "B–C": 2}, "made": {"Si–N": 1, "B–B": 1, "B–N": 1, "C–N": 1}}, "neighbours_Å": "C 2.05, B 2.21, N 2.23, Si 2.34, Si 2.56", "guest's_Bader_charge_e": -0.58, "cell's_moment_μB": 0, "film's_strain_energy_eV": 1.62, "atoms_within_3.6_Å_of_the_guest_xyz": "C 0.93 1.35 1.23; B -0.64 -2.01 0.65; N -0.89 -1.88 -0.81; Si -1.68 1.10 -1.20; Si 1.77 0.39 -1.80; N 1.60 -1.38 -1.83; Si -0.57 1.54 2.42; B 0.88 -2.69 1.02; N 2.20 -1.90 0.98; N 1.07 2.77 0.75; Si 0.46 -2.66 -1.53; Si 2.80 0.98 0.98; B -1.23 -1.00 2.78; N 2.91 1.16 -0.74; N -1.02 2.71 -1.50; N -1.81 0.35 2.72; Si -0.40 3.29 0.01; N -3.03 1.35 -0.09; N -1.45 2.70 1.30; C -1.63 -2.24 1.85; C -2.21 -0.08 -2.51; N 0.68 1.38 -2.99; Si -2.38 -1.72 -1.67"}, "highest_top": {"distance_from_the_lowest_site_Å": 3.4, "film's_bonds_changed_since_then": {"broken": {"Si–N": 1, "Si–C": 1, "B–B": 1, "B–N": 1, "C–N": 1}, "made": {"Si–N": 1, "B–C": 2}}, "neighbours_Å": "B 2.03, C 2.15, Si 2.23, N 2.53, Si 2.75", "guest's_Bader_charge_e": -0.53, "cell's_moment_μB": 0, "film's_strain_energy_eV": 3.15, "atoms_within_3.6_Å_of_the_guest_xyz": "B -0.83 1.42 -1.19; C -1.45 1.58 0.09; Si -1.07 -1.02 1.66; N 1.26 -2.20 -0.02; N 0.42 -0.70 2.45; Si 1.71 -1.43 1.61; N -0.14 1.68 -2.33; B -0.08 -2.95 -0.07; N -1.03 -2.63 1.01; N 2.82 -0.12 1.22; Si -0.89 2.63 1.37; N 1.84 2.50 -0.11; B 2.72 1.92 -1.07; N -2.33 -0.41 2.60; N 2.57 1.03 -2.17; Si 3.01 1.59 0.96"}, "hops": [{"top_eV": 2.4, "neighbours_at_the_top_Å": "C 2.01, B 2.25, Si 2.28, Si 2.38, C 2.49, Si 2.71", "next_site_eV": 1.27, "neighbours_there_Å": "C 2.09, N 2.33, C 2.34, Si 2.35, Si 2.39, B 2.39, Si 2.40", "guest_moves_Å": 0.9, "film's_largest_move_Å": 1.5, "lesser_sites_passed": 3}, {"top_eV": 3.64, "neighbours_at_the_top_Å": "N 2.13, Si 2.22, Si 2.30, C 2.38, N 2.41, C 2.61", "next_site_eV": 2.79, "neighbours_there_Å": "N 2.07, N 2.15, Si 2.25, Si 2.31, C 2.35, B 2.43", "guest_moves_Å": 1.5, "film's_largest_move_Å": 1.0, "lesser_sites_passed": 1}, {"top_eV": 4.3, "neighbours_at_the_top_Å": "B 2.03, C 2.15, Si 2.23, N 2.53, Si 2.75", "next_site_eV": 2.55, "neighbours_there_Å": "B 2.01, H 2.11, C 2.11", "guest_moves_Å": 4.2, "film's_largest_move_Å": 0.5, "lesser_sites_passed": 3}, {"top_eV": 3.94, "neighbours_at_the_top_Å": "B 2.00, N 2.25", "next_site_eV": 3.12, "neighbours_there_Å": "B 2.04, N 2.09, B 2.26", "guest_moves_Å": 3.1, "film's_largest_move_Å": 0.5}, {"top_eV": 4.08, "neighbours_at_the_top_Å": "B 2.08, N 2.12, N 2.66, B 2.73", "next_site_eV": 2.72, "neighbours_there_Å": "N 2.16, Si 2.20, N 2.37, N 2.63", "guest_moves_Å": 4.3, "film's_largest_move_Å": 1.6, "lesser_sites_passed": 4}, {"top_eV": 3.95, "neighbours_at_the_top_Å": "N 2.18, Si 2.25, B 2.39", "next_site_eV": 2.29, "neighbours_there_Å": "B 2.17, N 2.24, Si 2.27", "guest_moves_Å": 3.5, "film's_largest_move_Å": 1.6, "lesser_sites_passed": 3}], "film's_bonds_changed_at_the_end": {"broken": {"Si–N": 1, "B–B": 1, "B–N": 1, "C–N": 1}, "made": {"Si–N": 1, "B–C": 2}}, "lasting_change_in_the_film_eV": -0.64}}, "cell 2": {"search": "6 paths that a learned potential proposed, 623 pulls (130 of them drawing together atoms of the film that had lost a bond) and 16 bands met 226 sites and 66 converged saddles, in 23,013 force calls, of which the last 4,053 gained little or nothing.", "barrier_eV": {"r²SCAN": 2.39, "r²SCAN+rVV10": 2.36, "PBEsol": 2.36, "HSE06": 2.31, "DD-PBE0": 2.32}, "r²SCAN": {"lowest_site": {"film's_bonds_changed": {"broken": {"Si–N": 2, "B–C": 1, "B–N": 1}, "made": {"B–N": 3}}, "neighbours_Å": "N 2.05, N 2.17, Si 2.24", "guest's_Bader_charge_e": -0.43, "cell's_moment_μB": 0, "film's_strain_energy_eV": -0.34, "atoms_within_3.6_Å_of_the_guest_xyz": "N -1.67 -0.53 -1.05; N 1.57 1.33 0.69; Si 0.94 -1.22 -1.62; H 1.65 1.76 -0.24; Si -1.77 1.19 -1.31; H 0.35 -0.80 2.56; B 0.75 2.13 1.62; N -0.59 1.64 -2.51; N -2.23 2.19 0.00; N 0.81 -2.93 -1.34; N 0.19 -1.05 -3.21; C 2.71 -0.72 -1.91; B 3.08 1.18 1.04; B 0.67 2.24 -2.56; N 0.03 -0.58 3.50; B 2.54 0.80 -2.41; N 1.06 1.71 2.98"}, "highest_top": {"distance_from_the_lowest_site_Å": 2.5, "film's_bonds_changed_since_then": {"made": {"Si–N": 1, "B–N": 1}}, "neighbours_Å": "N 2.30, N 2.42", "guest's_Bader_charge_e": -0.17, "cell's_moment_μB": 0, "film's_strain_energy_eV": -1.36, "atoms_within_3.6_Å_of_the_guest_xyz": "N 0.08 1.16 -1.98; N -0.04 -1.21 2.10; H 1.56 1.22 1.56; H 1.15 -2.43 0.27; H -2.19 -1.73 -0.71; Si -1.78 -1.93 1.68; N 1.89 -1.06 -2.25; Si 0.32 0.15 3.18; N 1.37 1.42 2.55; Si 1.86 0.61 -2.58; N -2.26 -2.39 0.06; N 1.99 -2.95 0.00"}, "hops": [{"top_eV": 2.39, "neighbours_at_the_top_Å": "N 2.30, N 2.42", "next_site_eV": 0.94, "neighbours_there_Å": "N 1.95, Si 2.25", "guest_moves_Å": 3.7, "film's_largest_move_Å": 0.7, "lesser_sites_passed": 1}, {"top_eV": 2.36, "neighbours_at_the_top_Å": "N 1.96, Si 2.27", "next_site_eV": 1.41, "neighbours_there_Å": "N 2.10, N 2.12, B 2.14", "guest_moves_Å": 3.5, "film's_largest_move_Å": 1.4, "lesser_sites_passed": 3}, {"top_eV": 2.37, "neighbours_at_the_top_Å": "N 2.05, B 2.35, N 2.41, N 2.51", "next_site_eV": 0.89, "neighbours_there_Å": "N 1.98, Si 2.25, C 2.30, B 2.45, B 2.48", "guest_moves_Å": 1.2, "film's_largest_move_Å": 1.0, "lesser_sites_passed": 2}, {"top_eV": 1.77, "neighbours_at_the_top_Å": "C 2.09, B 2.17, N 2.25, Si 2.48, N 2.65", "next_site_eV": 0.62, "neighbours_there_Å": "C 2.07, N 2.09, Si 2.42", "guest_moves_Å": 1.8, "film's_largest_move_Å": 1.9}, {"top_eV": 2.19, "neighbours_at_the_top_Å": "N 2.05, N 2.23, C 2.39", "next_site_eV": 1.15, "neighbours_there_Å": "N 2.02, N 2.12, B 2.27, Si 2.46, C 2.71", "guest_moves_Å": 1.9, "film's_largest_move_Å": 0.9}, {"top_eV": 1.92, "neighbours_at_the_top_Å": "N 2.04, N 2.38, Si 2.43, N 2.54, Si 2.67", "next_site_eV": 1.78, "neighbours_there_Å": "N 2.06, N 2.20, B 2.30, B 2.44, Si 2.46, Si 2.61, N 2.62", "guest_moves_Å": 1.0, "film's_largest_move_Å": 0.4}], "film's_bonds_changed_at_the_end": {"broken": {"Si–C": 1, "B–C": 1}, "made": {"Si–N": 1, "B–N": 1}}, "lasting_change_in_the_film_eV": -0.05}}, "cell 3": {"search": "6 paths that a learned potential proposed, 206 pulls (31 of them drawing together atoms of the film that had lost a bond) and 11 bands met 82 sites and 18 converged saddles, in 7,323 force calls, of which the last 3,647 gained little or nothing.", "barrier_eV": {"r²SCAN": 2.53, "r²SCAN+rVV10": 2.61, "PBEsol": 2.93, "HSE06": 2.59, "DD-PBE0": 2.57}, "r²SCAN": {"lowest_site": {"film's_bonds_changed": {"broken": {"Si–N": 2}, "made": {"Si–N": 1, "B–N": 1}}, "neighbours_Å": "N 2.07, N 2.11, N 2.14, Si 2.26, B 2.31, B 2.38", "guest's_Bader_charge_e": -0.3, "cell's_moment_μB": 0, "film's_strain_energy_eV": 2.09, "atoms_within_3.6_Å_of_the_guest_xyz": "N 1.20 -0.79 1.49; N 1.01 1.54 1.03; N -0.82 1.15 -1.61; Si -1.54 -1.42 -0.84; B 1.81 1.41 -0.21; B -0.22 0.02 -2.37; B 1.32 0.60 2.05; Si -2.16 1.38 -0.49; N -2.81 -0.24 -0.60; N -0.92 -1.28 -2.54; N 1.56 2.36 -1.31; Si 2.94 -0.85 0.83; N 0.99 0.48 -3.01; N -1.89 2.52 0.84; Si 0.55 -2.21 2.35; C 3.22 0.80 0.01; B 1.87 1.46 -2.39; H 2.22 -2.64 -0.46"}, "highest_top": {"distance_from_the_lowest_site_Å": 4.0, "film's_bonds_changed_since_then": {"broken": {"Si–N": 1, "B–N": 1}, "made": {"Si–N": 2}}, "neighbours_Å": "N 1.98, Si 2.45", "guest's_Bader_charge_e": -0.21, "cell's_moment_μB": 0, "highest_filled_level": {"over_the_film's_valence_edge_eV": 0.19, "share_on_the_guest": 0.6}, "lowest_empty_level": {"over_the_film's_valence_edge_eV": 2.0, "share_on_the_guest": 0.57}, "film's_strain_energy_eV": 0.65, "atoms_within_3.6_Å_of_the_guest_xyz": "N -0.86 1.69 0.57; Si -2.02 1.11 -0.83; N -0.94 -1.85 1.93; Si -2.05 1.15 1.75; N -2.95 0.09 0.39; H 1.43 2.56 -0.63; B -0.20 3.01 0.61; H -0.76 -3.00 -0.54; N -1.84 0.62 -2.51; Si -2.53 -1.33 1.57; H 2.18 0.03 2.57; B -0.30 -3.04 1.54; N 1.02 3.30 -0.07; H 1.25 1.35 -3.05"}, "hops": [{"top_eV": 2.53, "neighbours_at_the_top_Å": "N 1.98, Si 2.45", "next_site_eV": 1.13, "neighbours_there_Å": "N 2.06, N 2.17, Si 2.26, B 2.28", "guest_moves_Å": 4.0, "film's_largest_move_Å": 1.9, "lesser_sites_passed": 5}, {"top_eV": 1.89, "neighbours_at_the_top_Å": "N 2.06, N 2.31, B 2.33, B 2.35, N 2.40, Si 2.43", "next_site_eV": 1.13, "neighbours_there_Å": "N 2.04, N 2.05, B 2.28, B 2.32, N 2.64", "guest_moves_Å": 1.3, "film's_largest_move_Å": 0.6}, {"top_eV": 1.84, "neighbours_at_the_top_Å": "N 2.05, B 2.16, B 2.27, N 2.35, N 2.40, Si 2.51, N 2.63", "next_site_eV": 0.26, "neighbours_there_Å": "N 1.98, N 2.06, Si 2.26", "guest_moves_Å": 3.1, "film's_largest_move_Å": 1.3, "lesser_sites_passed": 2}, {"top_eV": 2.22, "neighbours_at_the_top_Å": "N 2.21, N 2.22, B 2.32, Si 2.36, B 2.39", "next_site_eV": 1.28, "neighbours_there_Å": "B 1.97, C 2.08, N 2.18, Si 2.46, Si 2.58", "guest_moves_Å": 2.4, "film's_largest_move_Å": 0.9, "lesser_sites_passed": 1}, {"top_eV": 2.49, "neighbours_at_the_top_Å": "B 1.92, N 2.13, B 2.41, N 2.42", "next_site_eV": 0.77, "neighbours_there_Å": "B 1.93, N 2.10", "guest_moves_Å": 2.2, "film's_largest_move_Å": 0.9, "lesser_sites_passed": 1}, {"top_eV": 2.02, "neighbours_at_the_top_Å": "N 2.09, B 2.23, N 2.25", "next_site_eV": 1.98, "neighbours_there_Å": "N 2.13, N 2.14, B 2.29, Si 2.57, C 2.65", "guest_moves_Å": 1.4, "film's_largest_move_Å": 0.8}], "film's_bonds_changed_at_the_end": {"broken": {"Si–N": 1, "B–N": 1}, "made": {"Si–N": 2}}, "lasting_change_in_the_film_eV": -0.09}}}, "doubts": ["Some of these results are doubtful; see the notes after them."], "notes_on_the_results": {"doubts": ["At the lowest site in cell 1, the guest binds to or undoes a flaw of the cell's own (C with 3 bonds, Si with 3 bonds), which may hold some of the charge, and may be rarer in a real film.", "At the lowest site in cell 2, the guest binds to or undoes a flaw of the cell's own (N with 2 bonds), which may hold some of the charge, and may be rarer in a real film.", "At the lowest site in cell 3, the guest binds to or undoes a flaw of the cell's own (N with 4 bonds), which may hold some of the charge, and may be rarer in a real film."]}, "run_times": ["further relaxations at one charge, in r²SCAN at the searches' cutoff, in our DFT code, 3 runs (125 atoms): 91 to 119 s each on one H100.", "a stretch of the search for hops, in r²SCAN at the searches' cutoff, in our DFT code, 7 runs (125 atoms): 367 to 2,785 s each on one H100.", "searches for saddles and their ends with a learned potential, and not DFT, 6 runs (125 atoms): 264 to 684 s each on one shared H100.", "saddles from proposed paths, in r²SCAN at the searches' cutoff, in our DFT code, 3 runs (125 atoms): 99 to 132 s each on one H100.", "bands that could complete a lower chain, in r²SCAN at the searches' cutoff, in our DFT code, 2 runs (125 atoms): 59 to 62 s each on one H100.", "single points in r²SCAN, with the search for lower states, in our DFT code, 12 runs (124 to 125 atoms): 46 to 602 s each on 8 vCPUs (AMD EPYC 9755).", "single points in r²SCAN, then r²SCAN+rVV10, then PBEsol, with the search for lower states, in our DFT code, 8 runs (125 atoms): 157 to 345 s each on 8 vCPUs (AMD EPYC 9755).", "single points in HSE06, then DD-PBE0, with the search for lower states, in our DFT code, 8 runs (125 atoms): 30 to 47 s each on one H100.", "relaxations of the film with the guest taken out, in r²SCAN at the searches' cutoff, in our DFT code, 3 runs (124 atoms): 207 to 287 s each on 4 vCPUs (AMD EPYC 9755)."]}